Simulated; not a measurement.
{"material": "amorphous SiO₂/largely crystalline HfO₂ with an oxide layer of 50% Sm and 50% Ti", "family": "dipole layers between amorphous silica and largely crystalline hafnia", "design": {"dopant": "Ti", "codopant": "Sm", "share": 50}, "added_cations_1e14_per_cm2": {"Sm": 3.63, "Ti": 3.63}, "method": "Learned potentials made this structure. NEP89 quenched the two films, and PET-MAD relaxed them, and then, with every mass set to 25 u, melted the middle of the stack at 5000 K, held it at 3200 K for 4.5 ps, cooled it to 1400 K in 9 ps and then to 100 K, and relaxed it. r²SCAN in our DFT code at 500 eV (PAW, Γ point, dipole correction) then relaxed it for up to 12 steps, towards 0.12 eV/Å. Atoms tagged 0 stayed where the potentials put them, and those tagged 2 moved as one body. The undoped stacks' and crystalline oxides' values were calculated beforehand in our DFT code, with the same PAW files. A threshold shift is the vacuum step of a blank, which is the same stack with a layer of HfO₂, less this stack's. The learned potential is poor for open 4f shells, so it melted Y in place of Sm, and only the DFT relaxation tells the two apart. There Sm is trivalent, with its 4f electrons held in the core, so their levels are left out of the gap.", "check_against_measurements": "This method missed its check: for six elements, differences between mean shifts were 0.32 V off, where 0.25 was allowed and predicting no change gives 0.44. That supports a large change's direction, and not its size. The other quantities are unchecked. No measured shift was compared for Sm. Measured with Ti alone, in other stacks: about +0.25 V for 1 nm of its oxide (Maeng et al., Applied Physics Letters 96, 082905, 2010).", "limits": "There is no silicon channel, gate metal or fixed charge, and the layer was put at the interface by hand. The potentials have no explicit long-range electrostatics. PET-MAD's energies favour large dipoles more than r²SCAN's do, so it probably exaggerates differences between layers. The slab's free faces can set its gap. The melt's height is fixed by an assumed volume for each oxide, which the added thickness mostly repeats.", "note": "This is one small glass. Its step scatters from glass to glass by 0.6 to 1.2 V, depending on the layer, so only the mean of many is a prediction. A state's shares are as our DFT code divides it among the atoms, and another division would give other shares.", "caution": "Some of these results are doubtful; see the notes after them.", "zero_of_the_shifts": "The blank only adds HfO₂ to HfO₂, which should shift nothing, yet its vacuum step lies 0.26 ± 0.05 V from that of the stack with no layer, for an unknown cause. So the zero of these shifts is unsure by about that much, and those from the blank were mostly more negative than the measured ones. This layer's mean shift is negative from the blank and positive from the stack with no layer, so the calculation doesn't show which way it moves a threshold.", "threshold_shift_of_all_cells_V": {"mean": -0.202, "standard_error": 0.065, "cells": 126, "mean_from_the_stack_with_no_layer": 0.062}, "r2SCAN": {"vacuum_step_hafnia_less_silica_eV": -2.113, "slab_gap_eV": 3.192, "highest_filled_state_shares": {"Si": 0.03, "O": 0.95, "Hf": 0.01, "Ti": 0.0, "Sm": 0.01}, "lowest_empty_state_shares": {"Si": 0.01, "O": 0.21, "Hf": 0.02, "Ti": 0.76, "Sm": 0.0}, "threshold_shift_V": 0.181, "largest_force_left_eV_per_angstrom": 0.391, "dopants": {"Sm": {"effective_coordination_number": 5.58, "oxygen_bond_angstrom": 2.348, "share_of_its_oxygens_on_Si": 0.35, "share_of_its_oxygens_on_Hf": 0.5}, "Ti": {"effective_coordination_number": 4.78, "oxygen_bond_angstrom": 1.903, "share_of_its_oxygens_on_Si": 0.29, "share_of_its_oxygens_on_Hf": 0.59}}, "Si_O_Si_bridges": 42, "oxygens_on_one_Si": 12, "O_O_bonds": 0}, "structure_from_the_learned_potentials": {"cell_angstrom": [10.5, 10.5, 29.0], "elements": "Si O O O O Si Si O O O Si O Si O O Si Si O Si Si O O O O O O O Si O O Si O O O O O O O Si O Si Si O O Si O Si O O O O Si O O O O Si O O O Si O O Si O O Si O O Si Si Si O Hf Hf O O O O O O O O Hf O Hf O O O O O Hf O Hf O Hf O O O O O Hf Hf O O Hf Hf O O O O O Hf Hf O O O O Hf Hf O O O O Hf Hf O O O O Hf Hf O O Hf Hf O Hf Hf O O O Hf O Ti Sm Ti O Ti Sm O O O O O O O Sm O Sm Ti O O O O O", "tags": "0000010110110111001010101011001011000011011001010110110111100001101001002212221211111122212121211221211122121112221111221221121112222221122122111111111111111111111111", "positions_angstrom": [[2.89, 8.423, 5.75], [7.888, 6.806, 6.099], [8.286, 2.009, 7.077], [9.665, 8.575, 5.602], [4.387, 8.602, 5.175], [5.252, 2.128, 15.311], [6.776, 9.222, 8.632], [4.223, 3.609, 9.601], [0.588, 5.531, 12.501], [8.072, 8.752, 7.768], [1.653, 9.085, 11.145], [9.544, 6.519, 10.691], [1.938, 3.24, 6.818], [7.241, 0.04, 9.416], [7.334, 8.829, 14.295], [8.623, 5.434, 9.887], [1.843, 8.073, 8.292], [3.144, 2.26, 6.338], [7.703, 7.531, 13.464], [1.388, 6.0, 6.292], [5.962, 2.042, 10.515], [4.971, 0.527, 5.585], [2.858, 9.687, 11.981], [1.742, 9.541, 5.393], [8.833, 3.965, 10.561], [8.966, 5.626, 8.287], [7.066, 5.794, 10.155], [9.19, 2.741, 11.603], [0.643, 9.047, 7.75], [0.4, 2.81, 6.513], [0.698, 1.19, 9.973], [2.182, 4.626, 6.055], [5.069, 6.628, 11.744], [9.284, 3.046, 13.169], [7.006, 9.18, 5.34], [5.868, 2.868, 6.03], [1.496, 6.551, 7.824], [10.315, 5.756, 5.995], [10.244, 6.845, 12.122], [6.12, 8.138, 9.645], [8.16, 8.385, 6.174], [6.909, 0.763, 10.834], [8.245, 1.424, 11.444], [10.125, 0.452, 6.123], [8.85, 5.644, 6.663], [2.29, 1.63, 9.953], [0.329, 9.528, 6.213], [2.142, 8.19, 9.85], [4.987, 1.571, 8.089], [0.135, 2.223, 11.072], [0.713, 8.112, 12.04], [9.874, 1.693, 7.094], [0.638, 10.186, 10.505], [6.182, 10.27, 11.813], [2.157, 7.042, 5.315], [7.333, 7.746, 11.915], [6.343, 7.067, 10.834], [3.106, 5.378, 13.312], [9.252, 7.065, 13.402], [5.635, 9.435, 7.505], [4.702, 1.822, 6.496], [6.578, 3.609, 8.391], [3.113, 8.473, 7.368], [1.874, 4.611, 12.517], [4.413, 7.94, 14.16], [1.97, 3.516, 8.402], [2.683, 3.205, 9.798], [10.328, 1.296, 8.579], [8.047, 4.34, 6.199], [5.47, 2.707, 9.16], [7.188, 3.207, 6.921], [5.518, 9.542, 5.892], [3.426, 2.216, 21.997], [10.425, 0.746, 23.39], [1.869, 7.461, 17.382], [6.921, 2.216, 22.002], [5.17, 4.704, 23.767], [5.176, 7.145, 23.818], [10.123, 1.419, 18.929], [5.177, 9.953, 23.763], [10.329, 3.903, 18.089], [6.774, 6.265, 14.104], [6.644, 8.875, 18.121], [3.376, 9.884, 19.697], [2.224, 4.112, 11.048], [10.451, 5.157, 19.741], [10.422, 4.744, 21.81], [10.42, 7.467, 22.005], [10.43, 9.995, 21.806], [1.109, 1.023, 16.646], [1.678, 9.95, 23.761], [5.123, 7.428, 18.354], [3.423, 4.745, 21.812], [3.337, 4.913, 19.601], [10.423, 2.219, 22.004], [7.012, 4.995, 19.709], [1.697, 8.886, 20.275], [3.423, 7.465, 22.007], [8.671, 4.704, 23.766], [8.715, 9.242, 19.927], [6.928, 7.463, 21.999], [1.464, 2.398, 18.135], [6.845, 5.083, 15.811], [3.412, 3.256, 18.294], [1.677, 1.892, 23.814], [3.426, 0.746, 23.388], [5.31, 2.341, 18.58], [8.669, 7.148, 23.825], [0.013, 6.42, 17.761], [6.873, 3.79, 18.01], [8.619, 3.644, 20.123], [3.429, 9.99, 21.807], [6.924, 5.997, 23.394], [8.672, 3.334, 22.292], [5.244, 3.612, 20.189], [5.145, 8.707, 20.16], [4.626, 5.308, 15.296], [1.529, 8.655, 15.839], [6.922, 0.748, 23.393], [8.673, 8.584, 22.29], [1.386, 3.582, 16.245], [1.671, 4.7, 23.766], [8.677, 9.956, 23.758], [5.239, 6.068, 19.804], [8.639, 2.534, 18.127], [1.673, 8.581, 22.29], [8.622, 6.222, 19.62], [1.564, 3.594, 20.074], [8.862, 2.062, 16.253], [5.171, 1.897, 23.82], [5.172, 3.336, 22.292], [5.176, 8.582, 22.291], [1.667, 7.142, 23.82], [6.924, 9.993, 21.809], [10.419, 5.996, 23.395], [6.757, 10.061, 19.688], [4.938, 0.716, 19.666], [1.674, 3.334, 22.29], [3.42, 5.995, 23.397], [1.692, 6.117, 19.699], [8.671, 1.896, 23.819], [6.924, 4.741, 21.811], [0.161, 10.128, 19.67], [6.661, 6.385, 17.402], [4.752, 6.384, 13.596], [8.664, 7.894, 17.944], [0.29, 9.937, 16.114], [1.674, 5.966, 15.86], [0.133, 5.083, 16.49], [4.647, 9.839, 13.108], [0.374, 8.954, 18.085], [1.688, 3.517, 13.698], [5.188, 1.541, 16.812], [3.53, 6.175, 17.902], [8.916, 5.091, 15.862], [8.972, 9.522, 16.519], [3.48, 8.712, 18.053], [7.932, 0.228, 15.006], [3.806, 2.809, 15.007], [0.096, 2.299, 14.714], [2.924, 4.41, 15.088], [5.67, 0.868, 14.402], [10.134, 0.192, 14.525], [2.025, 0.774, 19.266], [6.414, 3.264, 15.224], [7.236, 1.286, 18.824]]}, "structure_after_r2SCAN": {"cell_angstrom": [10.5, 10.5, 29.0], "elements": "Si O O O O Si Si O O O Si O Si O O Si Si O Si Si O O O O O O O Si O O Si O O O O O O O Si O Si Si O O Si O Si O O O O Si O O O O Si O O O Si O O Si O O Si O O Si Si Si O Hf Hf O O O O O O O O Hf O Hf O O O O O Hf O Hf O Hf O O O O O Hf Hf O O Hf Hf O O O O O Hf Hf O O O O Hf Hf O O O O Hf Hf O O O O Hf Hf O O Hf Hf O Hf Hf O O O Hf O Ti Sm Ti O Ti Sm O O O O O O O Sm O Sm Ti O O O O O", "tags": "0000010110110111001010101011001011000011011001010110110111100001101001002212221211111122212121211221211122121112221111221221121112222221122122111111111111111111111111", "positions_angstrom": [[2.89, 8.423, 5.75], [7.888, 6.806, 6.099], [8.286, 2.009, 7.077], [9.665, 8.575, 5.602], [4.387, 8.602, 5.175], [4.992, 1.627, 15.063], [6.776, 9.222, 8.632], [4.272, 3.556, 9.634], [1.027, 5.83, 12.357], [8.072, 8.752, 7.768], [1.464, 9.075, 11.119], [9.584, 6.316, 10.704], [1.938, 3.24, 6.818], [7.231, 0.037, 9.428], [7.646, 8.158, 14.73], [8.594, 5.367, 9.85], [1.843, 8.073, 8.292], [3.144, 2.26, 6.338], [7.845, 7.073, 13.567], [1.388, 6.0, 6.292], [5.972, 1.96, 10.549], [4.971, 0.527, 5.585], [2.657, 9.62, 12.015], [1.742, 9.541, 5.393], [8.774, 3.835, 10.327], [8.966, 5.626, 8.287], [7.066, 5.782, 10.262], [9.18, 2.781, 11.495], [0.643, 9.047, 7.75], [0.4, 2.81, 6.513], [0.7, 1.213, 9.952], [2.182, 4.626, 6.055], [5.102, 6.966, 11.852], [9.25, 3.249, 13.003], [7.006, 9.18, 5.34], [5.868, 2.868, 6.03], [1.496, 6.551, 7.824], [10.315, 5.756, 5.995], [10.294, 6.772, 12.074], [6.215, 8.169, 9.735], [8.16, 8.385, 6.174], [6.974, 0.716, 10.882], [8.309, 1.413, 11.433], [10.125, 0.452, 6.123], [8.85, 5.644, 6.663], [2.307, 1.591, 9.923], [0.329, 9.528, 6.213], [2.059, 8.172, 9.871], [4.987, 1.571, 8.089], [0.165, 2.235, 11.086], [0.38, 8.237, 11.958], [9.874, 1.693, 7.094], [0.558, 10.217, 10.447], [6.45, 10.202, 11.976], [2.157, 7.042, 5.315], [7.487, 7.66, 12.085], [6.458, 7.118, 10.933], [3.387, 5.081, 13.118], [9.384, 6.618, 13.411], [5.635, 9.435, 7.505], [4.702, 1.822, 6.496], [6.578, 3.609, 8.391], [3.113, 8.473, 7.368], [2.022, 4.632, 12.35], [4.466, 7.576, 14.413], [1.97, 3.516, 8.402], [2.73, 3.153, 9.742], [10.328, 1.296, 8.579], [8.047, 4.34, 6.199], [5.517, 2.658, 9.18], [7.188, 3.207, 6.921], [5.518, 9.542, 5.892], [3.346, 1.96, 21.554], [10.345, 0.49, 22.947], [1.834, 7.26, 16.852], [6.841, 1.96, 21.558], [5.09, 4.447, 23.324], [5.096, 6.889, 23.375], [10.086, 1.133, 18.566], [5.097, 9.697, 23.32], [10.277, 3.634, 17.696], [6.822, 5.795, 13.902], [6.53, 8.556, 17.639], [3.315, 9.614, 19.255], [2.193, 4.12, 10.88], [10.383, 4.921, 19.321], [10.342, 4.488, 21.367], [10.34, 7.211, 21.562], [10.35, 9.739, 21.363], [1.076, 0.776, 16.232], [1.598, 9.694, 23.318], [5.015, 7.129, 17.938], [3.343, 4.489, 21.368], [3.265, 4.671, 19.209], [10.343, 1.963, 21.561], [6.929, 4.775, 19.237], [1.626, 8.617, 19.828], [3.343, 7.209, 21.564], [8.591, 4.448, 23.322], [8.644, 8.937, 19.49], [6.848, 7.207, 21.555], [1.448, 2.148, 17.803], [6.775, 4.477, 15.634], [3.362, 3.022, 17.931], [1.597, 1.636, 23.37], [3.346, 0.49, 22.945], [5.251, 2.017, 18.246], [8.589, 6.892, 23.382], [0.093, 6.137, 17.383], [6.797, 3.448, 17.572], [8.509, 3.375, 19.669], [3.349, 9.734, 21.363], [6.844, 5.741, 22.951], [8.592, 3.078, 21.849], [5.186, 3.356, 19.768], [5.076, 8.415, 19.71], [4.722, 4.867, 15.186], [1.409, 8.396, 15.312], [6.842, 0.492, 22.949], [8.593, 8.327, 21.846], [1.398, 3.315, 15.947], [1.591, 4.444, 23.323], [8.597, 9.7, 23.314], [5.135, 5.814, 19.428], [8.625, 2.219, 17.771], [1.593, 8.325, 21.846], [8.558, 5.952, 19.125], [1.479, 3.294, 19.658], [8.854, 1.981, 15.842], [5.091, 1.641, 23.377], [5.092, 3.08, 21.849], [5.096, 8.326, 21.848], [1.587, 6.886, 23.376], [6.844, 9.737, 21.366], [10.339, 5.74, 22.952], [6.721, 9.718, 19.219], [4.911, 0.418, 19.347], [1.594, 3.078, 21.847], [3.34, 5.739, 22.954], [1.63, 5.82, 19.443], [8.591, 1.64, 23.376], [6.844, 4.485, 21.367], [0.057, 9.776, 19.188], [6.541, 5.948, 17.138], [4.872, 6.112, 13.646], [8.497, 7.521, 17.137], [0.233, 9.739, 15.742], [1.644, 5.671, 15.423], [0.09, 4.818, 16.123], [4.603, 9.255, 12.826], [0.375, 8.64, 17.587], [1.642, 3.531, 13.459], [4.771, 1.15, 16.579], [3.41, 5.903, 17.506], [8.795, 5.019, 15.73], [8.947, 9.654, 16.399], [3.414, 8.458, 17.592], [7.781, -0.035, 14.636], [3.653, 2.434, 14.62], [0.122, 2.04, 14.304], [2.906, 4.082, 14.883], [5.366, 0.271, 14.292], [10.01, -0.095, 14.134], [1.977, 0.48, 18.816], [6.277, 2.64, 14.96], [7.16, 0.958, 18.344]]}, "notes_on_the_results": {"known_limit": "Where our DFT code holds a lanthanide's 4f shell in the core, it uses pslibrary's PAW files with an added f projector. That projector was set by agreement with VASP, so a repeat in VASP isn't wholly independent. "}, "run_times": ["melt and quench of 2 cells with the learned potential PET-MAD, 64 runs (166 atoms): 2,433 to 7,972 s each on 4 vCPUs (AMD EPYC, Intel Xeon).", "r²SCAN relaxation in our DFT code, 128 runs (166 atoms): 126 to 1,040 s each on 16 vCPUs (AMD EPYC, Intel Xeon).", "HSE06 single point in our DFT code, 4 runs (166 atoms): 474 to 921 s each on 16 vCPUs (AMD EPYC)."]}